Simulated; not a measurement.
{"formula": "MgTe", "space_group": "P6_3mc", "property": "an insulator's optical gap, which is its quasiparticle gap less the exciton's binding", "method": {"name": "G₀W₀ with the Wannier–Mott model, starting from the crystal as relaxed in r²SCAN+rVV10", "program": "dft", "as_run": ["Optical gap by G₀W₀, with the Wannier–Mott model in place of the Bethe–Salpeter equation, in the DFT code, from r²SCAN's states on its structure from r²SCAN+rVV10. Spin–orbit coupling, phonons and the ions' screening are left out."], "by_quantity": ["optical gap: G₀W₀ and the Wannier–Mott model, for the lowest exciton, which may be dark or indirect; with the binding by the Wannier–Mott model"], "in_general": "The lowest singlet exciton's binding energy is taken off G₀W₀'s gap from r²SCAN, which copper can make 1 eV too low. Spin–orbit coupling, phonons and the ions' screening are left out. The result missed 45 measured optical gaps above 3 eV by 0.4 eV on average, against HSE06's 0.8. It was 0.3 eV too high in d⁰ and f⁰ oxides under 5 eV, probably partly because our basis is incomplete, and averaged 0.3 too low above 5 eV. The DFT code calculates the quasiparticle levels and solves the equation. Our own scripts extrapolate both in k-points and basis, subtract the binding from the gap, and use the Wannier–Mott formula for an exciton that is too wide.", "caveats": ["No parameter was fitted to measurement, but r²SCAN is G₀W₀'s usual start here because it came nearest to measured gaps in tests, which may have included this crystal."]}, "notes": ["Optical gap by G₀W₀, with the Wannier–Mott model in place of the Bethe–Salpeter equation, in the DFT code, from r²SCAN's states on its structure from r²SCAN+rVV10. Spin–orbit coupling, phonons and the ions' screening are left out."], "values": {"optical_gap_by_G₀W₀_and_the_Wannier–Mott_model_in_eV": "4.06 (with the binding by the Wannier–Mott model)", "energy_of_the_lowest_direct_exciton_by_G₀W₀_and_the_Wannier–Mott_model_in_eV": 4.06, "excess_of_the_least_direct_gap_over_the_band_gap_by_G₀W₀_before_the_exciton_in_eV": 0, "binding_energy_of_the_exciton_that_the_optical_gap_counts_in_eV": "0.08 (by the Wannier–Mott model)", "band_gap_by_G₀W₀_before_the_exciton_in_eV": 4.14, "is_found_to_have_a_dark_or_weak_lowest_exciton_with_no_bright_line_within_0.4_eV_(counted_as_no_if_its_brightness_isn't_calculated)": false}, "structure": {"cell": {"a": 4.559, "c": 7.426}, "sites": [["Mg", "2b", "1/3", "2/3", 0], ["Te", "2b", "1/3", "2/3", 0.3762]], "relaxed_in": "r²SCAN+rVV10", "starting_structure": "a measured one from the Crystallography Open Database"}, "notes_on_the_results": {"notes": ["Band gap by G₀W₀: 4.14 eV, direct, at Γ.", "The bands' curvature at r²SCAN's least direct gap suggests an exciton with a radius of 19 Å, too wide for the equation's k-meshes, so the equation wasn't tried. The Wannier–Mott model stands in, with r²SCAN's masses and an electronic permittivity of 4.95 by perturbation theory. It gives a binding energy of 0.08 eV. The exciton's brightness isn't calculated.", "Optical gap: 4.06 eV, with a numerical error of about 0.07 eV.", "Spin–orbit coupling narrows r²SCAN's gap by 0.26 eV, which isn't included."], "on_the_method": {"caveats": ["The bands' curvature at r²SCAN's least direct gap suggests an exciton with a radius of 19 Å, too wide for the equation's k-meshes, so the equation wasn't tried. The Wannier–Mott model stands in, with r²SCAN's masses and an electronic permittivity of 4.95 by perturbation theory. It gives a binding energy of 0.08 eV."], "uncertainty_of_the_calculation": {"optical gap": "0.07 eV"}}}, "run_times": {"this_calculation": ["G₀W₀@r²SCAN quasiparticle energies with their ground state, 6 runs (4 atoms): from 13 s (2×2×2 k-mesh, 353 bands, 105 eV screening cutoff) to 3.5 min (2×2×2 k-mesh, 1,299 bands, 260 eV screening cutoff) on 4 vCPUs, summing to 8.2 min.", "r²SCAN+rVV10 single point with band energies (4 atoms, 75 k-points, bands at 8 k-points): 4 s on 4 vCPUs (AMD EPYC).", "r²SCAN single point, 2 runs (4 atoms): 2 s (75 k-points) and 3 s (320 k-points) on 4 vCPUs (AMD EPYC).", "r²SCAN single point with band energies, 4 runs (4 atoms): from 2 s (75 k-points, bands at 3 k-points) to 7 s (320 k-points, bands at 53 k-points) on 4 vCPUs (AMD EPYC), summing to 16 s.", "r²SCAN DFPT permittivity and Born charges with their ground state (4 atoms, 144 k-points, 600-point k-mesh for the field's response in a reduced basis, 864-point k-mesh for the sum of the electric susceptibility): 60 s on 4 vCPUs (AMD EPYC).", "r²SCAN+SOC single point with band energies (4 atoms, 75 k-points, with a search for the band edges over many further k-points): 16 s on 16 vCPUs (AMD EPYC).", "Together these used 43 vCPU-minutes."]}}